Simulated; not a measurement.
{"formula": "V3Te4", "space_group": "C2/m", "property": "magnetocrystalline anisotropy and orbital moments", "method": {"name": "r²SCAN with spin–orbit coupling, in the projected form, by second variation, summed by tetrahedra, without the spins' canting", "program": "dft", "known_error": "On 20 ferromagnetic metals in our tests, given their measured structures and orders, it had the measured easy direction for 16 and the anisotropy constant within a factor of two for 10, but another order can reverse its sign. r²SCAN has no unique form for spins that can tilt. On 60 random magnets with small cells, in the DFT code but with smearing, older PAW data and coarser k-meshes, the spin–orbit part in its multicollinear form, which we trust less, differed from the projected form's by a median of 21%, and had the other sign for 6."}, "notes": ["These values belong to the calculated collinear order, which may well not be the real one, and another order would have others.", "The anisotropy field is 2K/M, the magnetic hardness is √(K/μ₀M²), and the bound on the energy product is for a coercivity as large as that field.", "The anisotropy is for 0 K, and includes the dipolar energy. We haven't tested the orbital moments against measurements.", "An element's sites are numbered as they come in the structure.", "The remaining notes are on the crystal's structure and ground state.", "r²SCAN can give a metal moments that are too large, or that the real one lacks, and can choose the wrong order.", "r²SCAN's large moments on V made several metals' volumes over 5% too large in our tests."], "caution": "The crystal's structure or ground state is in some doubt; see the notes after the results.", "structure": {"cell": {"a": 14.365, "b": 3.998, "c": 6.931, "beta": 120.4}, "sites": [["V", "2a", 0, 0, 0], ["V", "4i", 0.2571, 0, 0.2268], ["Te", "4i", 0.1134, 0, 0.7749], ["Te", "4i", 0.3647, 0, 0.7042]], "relaxed_in": "r²SCAN", "starting_structure": "a calculated one from the Alexandria database"}, "values": {"anisotropy_constant_MJ_per_m3": 1.01, "anisotropy_energy_meV_per_magnetic_atom": 0.36, "easy_axis": "[1 0 0.18]", "hard_axis": "b", "direction_is_clear_of_the_k_point_error": true, "anisotropy_field_T": 5.3, "magnetic_hardness_parameter": 2.37, "bound_on_the_energy_product_kJ_per_m3": 45, "spin_magnetisation_T": 0.48, "orbital_moments_μB": {"spins along [1 0 0.18]": {"V1": -0.007, "V2": -0.037, "Te1": 0.025, "Te2": 0.013}, "spins along [0.21 0 1]": {"V1": -0.009, "V2": -0.013, "Te1": 0.019, "Te2": 0.018}}}, "ground_state": {"method": "r²SCAN", "program": "dft", "energy_above_hull_meV_per_atom": 0, "magnetic_order": "ferromagnetic", "kind_of_order_is_decided_in_this_method": false}, "notes_on_the_results": {"notes": ["Spin–orbit coupling is added to the collinear state by second variation. In r²SCAN the spin moments within atomic spheres are V1 2.30, V2 2.24, Te1 −0.15, Te2 −0.14 μB.", "The easiest direction is [1 0 0.18]. Spins along [0.21 0 1] cost 0.361 meV per magnetic atom more, and along b, the hardest, 0.565. The barrier between the first two is K = 1.01 MJ/m³, to within about 0.07 from the k-points and how they are summed.", "In meV per magnetic atom, the energy along [0.21 0 1] less that along [1 0 0.18] is made of +0.305 from spin–orbit coupling in second variation with smearing, +0.048 from removing the smearing and +0.008 from the dipolar fields between the atoms (without a sample's shape). Half the change in each element's spin–orbit energy is V +0.086, Te +0.199. That splits what two elements cause together equally between them, and would add up to the first part if second order were exact.", "Orbital moments are means over a site's atoms, projected on orthogonalised (Löwdin) atomic orbitals, in second variation, and positive where parallel to the atom's spin.", "The dipolar part is summed over the spin density of the run without spin–orbit coupling. It leaves out each atom's field on itself, taking an atom to be all the points that lie nearest to it.", "In its projected form, r²SCAN sees the spin density only along the direction that is being tested, so a tilt of the spins away from that direction has no exchange field. Symmetry lets the spins cant when they lie along some of these directions. The projected form leaves out the energy of that canting, which can exceed the whole anisotropy, and reverse its sign.", "The finest k-mesh has 6,480 points. The directions' energies are summed on it by tetrahedra, which have no smearing but converge more slowly with the k-mesh. The density, the spin and orbital moments and the elements' shares have a Gaussian smearing of 0.1 eV. The PAW data and the cutoff, of 429 eV, are the defaults of the DFT code.", "The remaining notes are on the crystal's structure and ground state.", "The crystal's relaxation moved far from the starting structure.", "Learned potentials relaxed some other structures of this formula and put them higher, and DFT didn't calculate them, so one may still be lower.", "The magnetic order is undecided, since the lowest states are too close to rank with confidence."]}, "run_times": {"this_property": ["r²SCAN single point (7 atoms, 240 k-points, spin-polarised): 82 s on 4 vCPUs (Intel Xeon).", "NumPy and SciPy, dipolar sum over the spin density: 7 s on 4 vCPUs (Intel Xeon).", "r²SCAN single point with force-theorem magnetic anisotropy, continued from the converged state, 2 runs (7 atoms, 240 k-points, spin-polarised): 12 min (1,920-point k-mesh for the non-self-consistent bands) and 23 min (6,480-point k-mesh for the non-self-consistent bands) on 4 vCPUs (Intel Xeon).", "Together these used 2.5 vCPU-hours."]}}